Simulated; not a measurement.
{"formula": "V2MoMn", "space_group": "Fm-3m", "property": "Bader charges", "method": {"name": "r²SCAN, with Bader's analysis of the density", "program": "our DFT code", "known_error": "In our tests on over 100 crystals, our DFT code's and VASP's mean charges of an element differed by 0.01 e in the median, and by about 0.3 e at most, in perchlorates, where our DFT code's match a calculation with all the electrons."}, "notes": ["A Bader charge is not an oxidation state: in a salt it's usually smaller, and in an alloy it also counts how the atoms share the space.", "Our own script averages the atoms' charges, and gives any maximum of the density on a bond between two like atoms of a non-metal or metalloid to those atoms.", "Electrons between the atoms, as in an electride, count as an atom's unless the density has a maximum there.", "The remaining notes are on the crystal's structure and ground state.", "r²SCAN can give a metal moments that are too large, or that the real one lacks, and can choose the wrong order."], "structure": {"cell": {"a": 6.025}, "sites": [["V", "8c", 0.25, 0.25, 0.25], ["Mo", "4a", 0, 0, 0], ["Mn", "4b", 0.5, 0.5, 0.5]], "relaxed_in": "r²SCAN", "starting_structure": "a calculated one from the Alexandria database"}, "values": {"mean_charges_e": {"V": 0.64, "Mo": -0.8, "Mn": -0.49}, "mean_basin_volumes_Å3": {"V": 11.0, "Mo": 18.4, "Mn": 14.2}}, "ground_state": {"method": "r²SCAN", "program": "our DFT code", "energy_above_hull_meV_per_atom": 27, "magnetic_order": "ferrimagnetic"}, "run_times": {"this_property": ["Our DFT code, r²SCAN single point with Bader charges (4 atoms, 16×16×16 k-mesh, spin-polarised): 32 s on 4 vCPUs (AMD EPYC)."]}}